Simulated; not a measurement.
{"formula": "CsNaTl2Br8", "space_group": "I-4", "property": "orbital make-up of the electronic states", "method": {"name": "r²SCAN+rVV10, with Löwdin's projections of the states", "program": "our DFT code", "known_error": "In our tests on 61 crystals, our DFT code and VASP agreed within 0.05 eV on a centre and 1 point on a share nine times in ten, but another choice of orbitals often changes a share by 10 to 60% of itself, and typically moves a centre by 0.1 eV, or by 0.3 for an early metal's d and 0.7 for a metal's p."}, "notes": ["Our DFT code projects the states on free atoms' orbitals, made orthogonal by Löwdin's method, and our own script averages over energy, so counts and shares are approximate.", "A shell's centre is the mean energy of the middle 80% of its filled states, over all its element's atoms, and its marks are the means around their 10% and 90% points. Its count includes its share of the bonds, so a formally empty shell has one too.", "Energies are from the valence-band top, and states are counted down to −17 eV. A shell may have gaps between its marks, so its centre is a mean and needn't be a level. Weight in a distant band can pull a mark far out, and the centre too.", "The shares of the highest filled and the lowest empty state are means over any states that are degenerate with them. Those within 0.3 eV can differ, since a flatter band nearby can outweigh that state.", "The rest of the states lies in shells that aren't named, such as most elements' outer s, or in no orbital, as between the atoms. Most metals' empty p shells aren't projected on, so their neighbours' counts and shares take in part of that weight.", "The empty d shell of Cs isn't projected on, so the other atoms' shares take in part of that weight.", "These states are calculated without spin–orbit coupling, which would split Br 4p, Cs 5p and Tl 6p.", "The remaining notes are on the crystal's structure and ground state.", "The gap of a halide in r²SCAN+rVV10 is typically 25 to 35% too narrow, by our tests."], "structure": {"cell": {"a": 7.219, "c": 16.51}, "sites": [["Cs", "2a", 0, 0, 0], ["Na", "2c", 0, 0.5, 0.25], ["Tl", "2b", 0, 0, 0.5], ["Tl", "2d", 0, 0.5, 0.75], ["Br", "8g", 0.1565, 0.2433, 0.4059], ["Br", "8g", 0.1809, 0.7584, 0.8273]], "relaxed_in": "r²SCAN+rVV10", "starting_structure": "a calculated one from the Alexandria database"}, "values": {"filled_shells": {"Cs 5p": {"electrons_per_atom": 6.0, "centre_eV": -6.17, "lower_mark_eV": -6.2, "upper_mark_eV": -5.5}, "Tl 6s": {"electrons_per_atom": 1.1, "centre_eV": -5.67, "lower_mark_eV": -11.7, "upper_mark_eV": -5.2}, "Tl 6p": {"electrons_per_atom": 1.4, "centre_eV": null, "lower_mark_eV": null, "upper_mark_eV": -1.6}, "Br 4p": {"electrons_per_atom": 5.4, "centre_eV": -1.09, "lower_mark_eV": -2.9, "upper_mark_eV": -0.2}}, "shares_within_0.3_eV_of_the_valence_band_top_percent": {"Br 4p": 98, "the rest": 1}, "shares_within_0.3_eV_of_the_conduction_band_bottom_percent": {"Br 4p": 50, "Tl 6s": 36, "the rest": 14}, "shares_of_the_highest_filled_state_percent": {"Br 4p": 99, "the rest": 1}, "shares_of_the_lowest_empty_state_percent": {"Br 4p": 45, "Tl 6s": 34, "the rest": 21}}, "ground_state": {"method": "r²SCAN+rVV10", "program": "our DFT code", "energy_above_hull_meV_per_atom": 47, "magnetic_order": "none"}, "notes_on_the_results": {"notes": ["Part of Tl 6p lies far down, among the s bands, which pull its lower mark down to −13.8 eV, and can pull its centre too, which comes out at −5.30 eV, so neither is given as a value.", "The highest energy at which Cs 5p holds most of the states is −6.13 eV, and the next band begins 0.75 eV above that."]}, "run_times": {"this_property": ["Our DFT code, r²SCAN+rVV10 single point with density of states (12 atoms, 4×4×4 k-mesh, 9×9×9 k-mesh for the density of states): 72 s on 16 vCPUs (Intel Xeon)."]}}